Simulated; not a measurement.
{"property": "adsorption energy", "adsorbate": "RuO4", "adsorbate_name": "ruthenium tetroxide", "adsorbate_formula": "O4Ru", "surface": "θ-TaN(0001), with a full layer of NH in the places of the next N", "series": ["Adsorption of compounds of Ru on θ-TaN(0001), with a full layer of NH in the places of the next N, changing the ligands", "Adsorption of RuO4 on NHx-ended nitrides, changing the nitride"], "definition": "The energy of the slab with one adsorbate, less those of the relaxed clean slab and the free adsorbate, so that a negative one means binding. It has no zero-point, thermal or spin–orbit term.", "method": "Plane-wave PAW DFT, with a dipole correction and Gaussian smearing of 0.2 eV, extrapolated to none. r²SCAN+rVV10 relaxed the slabs at a cutoff of 570 eV with a shifted 2×2 mesh, and their energies are single points with a shifted 3×3 mesh. rev-vdW-DF2 and vdW-DF2 each relaxed the lowest structure and its references again, with no search of its own (so a looser form may be lower in it) and with the slab scaled to its own lattice, at 510 eV (570 for vdW-DF2). The free adsorbate is in a box, at Γ with 0.01 eV of smearing. The DFT code's cutoffs are the middle of a smooth edge, and its single points have its search for lower electronic states. Its runs with the adsorbate are spin-polarised, with a free moment.", "slab": "The slab was cut from the bulk crystal, with 7 atomic layers, and Ta outermost on both sides. The lowest 3 are held at the bulk's places. Its cell has 48 Ta, 48 N and 12 H, and one adsorbate on one side, which is 1.12 per nm².", "search": "The learned potential PET-MAD with D3 and another learned potential proposed poses from 208 starts and 48 further moves. DFT took a few steps in 8 trials, and went on to relax 2. The search was for the whole molecule, and didn't look for its reactions, whose products may lie much lower. Starts were put in contact, so a barrier may lie between the gas and a structure here.", "known_errors": "This sort of face wasn't checked against measurements. On others r²SCAN+rVV10 mostly bound small adsorbates too strongly, with mean errors of 23% for atoms, radicals and CO on bare metals, 31% for other molecules there and 41% on bare conducting compounds. Against the RPA on its own structures, on Cu, Ru, Mo and TiN, r²SCAN+rVV10 bound molecules more strongly by 0.42 eV on average (44%, in 38 cases), and atoms and radicals by 0.45 eV (12%, in 17). rev-vdW-DF2 did so by 21% and 13%. In 70 random cases, two searches that were at least as thorough as this one differed by over 0.05 eV in five (by up to 1.2 eV, or about 50%), and in a sixth only one of them found a minimum with the molecule whole. So a lower structure is missed in a few per cent or more. In 25 cases, 1.3 to 2 times the area moved the energy by 0.02 eV on average (1%), and 0.19 at most. On ten metallic faces two more held layers moved CO's and O's energies by 0.06 eV on average (2%), and by 0.13 at most.", "notes": ["θ-TaN has the structure of WC, and isn't the usual hexagonal phase, ε. Barrier films are mostly cubic or amorphous. The full, ordered layer is an idealised ending."], "adsorption_energy_eV": {"r²SCAN+rVV10": -3.25, "rev-vdW-DF2": -2.29, "vdW-DF2": -3.62}, "agreement": "The 3 functionals agree on the sign. They span 1.33 eV, or 41% of r²SCAN+rVV10's value.", "in_r²SCAN+rVV10": {"geometry": {"about": "A bond here is a distance within 0.4 Å of the sum of two covalent radii, or 0.3 Å with H.", "binding": "2 of its O are each bonded to 1 Ta of the surface. It accepts 1 hydrogen bond. Within the slab 3 Ta–N bonds opened.", "bonds_to_the_surface": {"adsorbate O (which had bonds to 1 Ru) to surface Ta (which had 6 N among its neighbours)": {"ang": [1.92, 1.92], "bond_index_ICOBI": [0.99, 0.99]}}, "hydrogen_bonds_ang": [{"surface N–H···O": 1.91}], "height_of_its_lowest_O_over_the_outermost_N_ang": 2.46, "its_most_changed_bonds_free_and_adsorbed_ang": {"Ru–O": [[1.682, 1.952], [1.682, 1.952], [1.682, 1.751], [1.682, 1.673]]}, "largest_move_in_the_slab_but_for_H_ang": {"Ta": 2.24}, "shortest_distance_to_its_periodic_images_ang": 7.66}, "parts_of_the_energy_eV": {"straining_the_slab": 4.14, "straining_the_adsorbate": 4.06, "joining_the_two_in_those_shapes": -11.45}, "rVV10's_term_within_the_whole_eV": -0.1, "bader_charges_e": {"net_on_the_adsorbate's_atoms": -1.78, "at_its_closest_bonds_before_and_after": {"adsorbate O (which had bonds to 1 Ru)": [-0.61, -1.05], "surface Ta (which had 6 N among its neighbours)": [1.88, 2.73]}}, "dipole_of_the_free_adsorbate_debye": 0.0, "work_function_clean_and_covered_eV": [2.97, 5.31], "d_band_centre_of_the_clean_site_from_the_fermi_level_eV": {"Ta": 2.13}, "moments_muB": {"free_adsorbate": 0.0, "clean_slab": 0.0, "slab_with_the_adsorbate": 0.8, "of_which_on_the_adsorbate_by_hirshfeld": 0.8}, "vibrations": {"about": "Harmonic and unscaled. The slab is fixed. Modes against the surface are rough, and those under 100 cm⁻¹ aren't listed.", "free_per_cm": [987, 986, 986, 966, 363, 363, 363, 336, 336], "adsorbed_per_cm": [959, 797, 664, 562, 559, 536, 321, 283, 189, 171, 158, 138], "change_of_zero_point_energy_on_adsorption_eV": -0.01}, "other_relaxed_structures": [{"binding": "It has become HO4Ru (with H from the slab, bonded to the surface's Ta). Within the slab 3 Ta–N and 1 N–H bonds opened.", "spin": "Unlike the main structure, this one was calculated without spin, and wasn't tested for a magnetic state.", "energy_from_the_same_zero_eV": -2.87}], "structure": {"about": "In Å, from the slab's nearest atom, with z along the outward normal.", "cell_ang": [[10.15, 0.0, 0.0], [-5.075, 8.79, 0.0], [0.0, 0.0, 28.0]], "adsorbate": ["Ru -0.52 -0.90 2.64", "O 0.01 -2.40 1.50", "O -2.08 -1.20 1.50", "O -0.62 -1.07 4.30", "O 0.26 0.45 1.84"], "nearest_atoms_of_the_slab": ["H 0.00 0.00 0.00", "Ta -1.19 -2.06 0.03", "H 1.87 -2.19 -0.01", "H -2.83 0.52 -0.01", "H -3.69 -2.20 0.00", "H -0.06 -4.29 0.00", "H -0.43 2.15 0.01", "H 2.08 0.71 0.01", "N -3.07 -2.25 -0.81", "N -0.41 -3.78 -0.81", "N -0.32 -0.55 -0.82", "N 1.98 -2.20 -1.02", "N -2.90 0.62 -1.02", "N -0.41 2.22 -1.00", "N 2.13 0.76 -1.00", "H 2.15 -5.09 0.02", "H -5.48 -0.68 0.02", "N -0.38 -0.65 -3.69", "N -3.06 -2.21 -3.69", "N -0.38 -3.76 -3.69"]}}, "as_the_other_functionals_relaxed_it": {"rev-vdW-DF2": {"lattice_longer_by_percent": 0.3, "bond_from_its_O_to_Ta_ang": 1.96}, "vdW-DF2": {"lattice_longer_by_percent": 2.7, "bond_from_its_O_to_Ta_ang": 1.96}}, "orbital_levels_from_the_vacuum_eV": {"about": "An empty level within 1.2 eV of the vacuum is left out.", "r²SCAN+rVV10": {"free_adsorbate": {"highest_filled": -9.23, "lowest_empty": -5.73}}}, "runs_below": "They are those on the slab with its adsorbate, and any that ran out of memory. The references' had like inputs, and are left out with their warnings. The first steps were stopped after six on purpose, which the DFT code can call a failure.", "run_times": ["relaxations with a learned potential, and not DFT (113 atoms): 29 s on one shared H100.", "search for poses with the learned potential PET-MAD-S 1.6.0 and D3 (113 atoms): 1,190 s on 16 vCPUs (AMD EPYC).", "r²SCAN+rVV10 first steps from several poses in the DFT code, 2 runs (113 atoms): 868 to 1,730 s each on 8 vCPUs (AMD EPYC, Intel Xeon).", "r²SCAN+rVV10 relaxation, 3 runs (113 atoms): 282 to 2,438 s each on 8 vCPUs (AMD EPYC, Intel Xeon).", "r²SCAN+rVV10 forces at displaced structures, for vibrations, in the DFT code (113 atoms): 3,668 s on 8 vCPUs (AMD EPYC).", "run in the DFT code that needed more memory, 2 runs: 5,392 to 6,371 s each on 16 vCPUs (Intel Xeon).", "r²SCAN+rVV10 single point, 2 runs (113 atoms): 2,983 to 7,477 s each on 32 vCPUs (AMD EPYC, Intel Xeon).", "r²SCAN+rVV10 single point (113 atoms): 1,611 s on 8 vCPUs (Intel Xeon).", "run in the DFT code that needed more memory, 3 runs: 182 to 1,717 s each on 8 vCPUs (AMD EPYC).", "rev-vdW-DF2 relaxation (113 atoms): 1,473 s on 8 vCPUs (Intel Xeon).", "rev-vdW-DF2 single point (113 atoms): 568 s on 16 vCPUs (AMD EPYC).", "vdW-DF2 relaxation (113 atoms): 384 s on 16 vCPUs (AMD EPYC).", "vdW-DF2 single point (113 atoms): 1,518 s on 16 vCPUs (Intel Xeon).", "r²SCAN+rVV10 forces at displaced structures, for vibrations, in the DFT code (113 atoms): 5,100 s on 16 vCPUs (AMD EPYC)."]}